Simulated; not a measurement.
{"formula": "Ba2LaTaO6", "space_group": "P2_1/c", "property": "point defect", "of": {"defect": "interstitial H"}, "method": {"name": "r²SCAN supercell at one k-point, searched from several starting structures in PBEsol, relaxed in VASP, given its energies by single points in our DFT code, corrected for its size, and set against HSE06's band edges", "program": "VASP 6.6.1 for the supercells' structures, with our DFT code for their energies, our DFT code for the band edges and the permittivity, and pydefect 0.10.1 for the correction", "known_error": "Hydrogen's levels were 0.07 eV from measured ones on average in eight semiconductors, though in wide gaps it came out deep where a shallow state is also seen; formation energies were 0.5 eV off for Schottky and Frenkel pairs, nearly all in halides, and a like calculation of neutral oxygen vacancies was 0.8 eV off. All those tests but the oxygen vacancies' had VASP's energies for the supercells, and not our DFT code's. The cells weren't relaxed again in our DFT code, which would usually change the energies only slightly."}, "notes": ["Charges from +1 to −1 were calculated, in a supercell of 80 atoms whose images lie 12.2 Å apart. There, at one mean-value k-point, away from Γ, VASP relaxed eleven defect structures with PBEsol, and then, with r²SCAN, the best at each charge that the defect held. A relaxation stops, often at its first step in the second functional, once it is predicted to gain under 4 meV more in the first or 8 meV in the second, and that gain is counted. One that runs out of steps may have up to 50 meV left. The size correction (after Kumagai and Oba) uses a static permittivity of 31 to 47 by axis.", "Only its likeliest places were calculated, so a lower one may have been missed. Only the nearest neighbours are listed, so longer bonds may be left out. In such a compound of Ta, HSE06's gap may be too wide as well as too narrow, and the levels' depths err with it. The edges' error also passes into the formation energies of charged states, and of those with a shallow or localised carrier.", "The remaining notes are on the crystal's structure and ground state.", "In a wide-gap oxide of Ti, V, Nb, Ta, Mo or W, the gap in r²SCAN is typically 0 to 15% below the measured edge of absorption, by our tests."], "caution": "Some of these results are doubtful; see the notes after them.", "structure": {"cell": {"a": 6.165, "b": 6.097, "c": 10.537, "beta": 125.15}, "sites": [["Ba", "4e", 0.2585, 0.0067, 0.752], ["La", "2a", 0, 0, 0], ["Ta", "2d", 0.5, 0, 0.5], ["O", "4e", 0.2029, 0.0045, 0.2737], ["O", "4e", 0.3053, 0.7222, 0.0387], ["O", "4e", 0.3227, 0.2395, 0.5391]], "relaxed_in": "r²SCAN", "starting_structure": "a calculated one from the Materials Project"}, "values": {"host_band_gap_eV": 5.09, "stable_charges": [1, -1], "transition_levels": [{"charges": "+1/-1", "above_valence_band_eV": 3.82, "below_conduction_band_eV": 1.27}], "formation_energy_with_fermi_level_at_valence_band_top_eV": {"+1": -1.91, "-1": 5.74}, "formation_energy_with_fermi_level_in_mid_gap_eV": 0.64, "growth_for_these_energies": {"favours_the_defect": "most", "chemical_potentials_from_elements_at_0_K_eV": {"H": -0.71}, "in_equilibrium_with": ["H₂ gas at 1000 K and 1 bar"]}}, "ground_state": {"method": "r²SCAN", "program": "our DFT code", "energy_above_hull_meV_per_atom": 0, "magnetic_order": "none"}, "notes_on_the_results": {"notes": ["Aligned by the mean electrostatic potential, HSE06's valence-band top lies 0.72 eV below r²SCAN's, and its conduction-band bottom 0.23 eV above r²SCAN's, whose gap is 4.15 eV with the supercell's settings. These values leave out spin–orbit coupling, which narrows the ground state's gap by 0.02 eV. Unless it is said below, a deep level stays put while those edges move, so its depth changes by that edge's shift.", "The formation energies and levels are from single points in our DFT code with r²SCAN, at the same k-point, on the structures that VASP relaxed: the perfect cell's and the defect's at charges of +1, 0 and −1, and also as the trapped electron distorts it. The elements' energies are our DFT code's too, as the chemical potentials are. The structures, the spins and the orbitals that decide which states count are VASP's. So are r²SCAN's own gap and band edges above.", "The level (+1/−1) takes more than one electron at once (negative U), and there the charge 0 lies 1.02 eV higher with its electron self-trapped (and its self-interaction taken out).", "At a charge of +1, it has 1 O at 0.98 Å. At a charge of −1, it has 1 La at 2.26 Å, 2 Ba at 2.39 Å and 4 O at 2.42 to 2.71 Å.", "These further numbers aren't settled. The distortion that traps the electron costs 0.57 eV, so that its light would peak at 4.27 eV.", "With the Fermi level at the valence-band top, the formation energy is 2.93 eV at a charge of 0. By these runs that charge is never stable.", "H₂ is taken as no richer than at 1000 K and 1 bar, and all else is at 0 K. Steam and hydrogen's other gaseous compounds are counted only as solids at 0 K, so in a crystal that hydrogen reduces easily the true formation energy is higher. With the Fermi level less than 1.91 eV above the valence-band top its energy is below zero, so it would form until it had pushed the Fermi level back."]}, "run_times": {"this_property": ["Our DFT code, r²SCAN single point (20 atoms, 36 k-points): 9 s on 4 vCPUs (AMD EPYC).", "Our DFT code, r²SCAN single point (20 atoms, 108 k-points): 12 s on 16 vCPUs (AMD EPYC).", "Our DFT code, HSE06 single point with band energies (20 atoms, 18 k-points, bands at 4 k-points): 1.7 min on 16 vCPUs (AMD EPYC).", "Our DFT code, r²SCAN single point with band energies (20 atoms, 75 k-points, bands at 4 k-points): 13 s on 4 vCPUs (AMD EPYC).", "Our DFT code, r²SCAN DFPT Γ-point phonons, permittivity and Born charges with their ground state (20 atoms, 36 k-points, further k-points of its own for the field's response): 80 s on 16 vCPUs (AMD EPYC).", "pydefect, finite-size charge corrections, 19 runs: 2 to 4 s each on 4 vCPUs, summing to 47 s.", "Our DFT code, r²SCAN single point, 5 runs (1 k-point): from 61 s (80 atoms) to 2.0 min (81 atoms, spin-polarised) on 4 vCPUs (Intel Xeon), summing to 6.3 min.", "Our DFT code, r²SCAN single point with band energies (20 atoms, 75 k-points, bands at 14 k-points): 28 s on 4 vCPUs (Intel Xeon).", "Its runs, timed or not, include those on the perfect crystal, and any on an element, but not those behind its hull of competing phases."]}}